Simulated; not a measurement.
{"formula": "Rb2Pd3Se4", "space_group": "Fddd", "property": "point defect", "of": {"defect": "Pd on Rb's site"}, "method": {"name": "DD-RSH-CAM supercell at one k-point, with the atoms held where r²SCAN+rVV10 left them after a search in PBEsol, and corrected for its size", "program": "VASP 6.6.1, with our DFT code for the band gap and the permittivities, our DFT code for the step to the valence-band top, our DFT code for the search for higher spins, and pydefect 0.10.1 for the correction", "known_error": "This sort of defect wasn't checked systematically, but donors' levels deeper than 0.1 eV were 0.4 eV from measured ones on average, and anion vacancies' 0.2 eV. Any check of this hybrid's levels against measurement, here or in the notes, used r²SCAN's step from the supercell's highest filled level to the valence-band top. None was repeated with the hybrid's own step, which is used here. That step is calculated in our DFT code, and is taken to be the same in VASP."}, "notes": ["Charges from +3 to −1 were calculated, in a supercell of 54 atoms whose images lie 11.0 Å apart. There, at one mean-value k-point, away from Γ, VASP relaxed 16 defect structures with PBEsol, and then, with r²SCAN+rVV10, the best at each charge that the defect held. A relaxation stops, often at its first step in the second functional, once it is predicted to gain under 4 meV more in the first or 8 meV in the second, and that gain is counted. One that runs out of steps may have up to 50 meV left. The size correction (after Kumagai and Oba) uses a static permittivity of 8.7 to 10.7 by axis.", "Where Pd has a partly filled d or f shell, its levels are less sure, since its structures and spins come from semilocal functionals, and a hybrid too can misplace such a shell."], "caution": "Some of these results are doubtful; see the notes after them.", "values": {"host_band_gap_eV": 2.06, "stable_charges": [1, 0, -1], "transition_levels": [{"charges": "+1/0", "above_valence_band_eV": 0.05, "below_conduction_band_eV": 2.01}, {"charges": "0/-1", "above_valence_band_eV": 1.07, "below_conduction_band_eV": 0.99}]}, "structure": {"origin_choice": 2, "cell": {"a": 6.36, "b": 11.051, "c": 26.861}, "sites": [["Rb", "16g", 0.125, 0.125, 0.5502], ["Pd", "8a", 0.125, 0.125, 0.125], ["Pd", "16g", 0.125, 0.125, 0.3746], ["Se", "32h", 0.1217, 0.2914, 0.0637]], "relaxed_in": "r²SCAN+rVV10", "starting_structure": "a calculated one from the Materials Project"}, "ground_state": {"method": "r²SCAN+rVV10", "program": "our DFT code", "energy_above_hull_meV_per_atom": 0, "magnetic_order": "none"}, "notes_on_the_results": {"notes": ["VASP then ran DD-RSH-CAM on three of the defect's structures and on the perfect cell, with the atoms held. Those are the states that were stable in r²SCAN or might become so, with any other spin that lay lowest in PBEsol but that neither of the two could hold, and the hybrid hasn't tested any other charge. The valence-band top is the perfect cell's highest level, moved by DD-RSH-CAM's own step from its k-point to the true top, and the gap of 2.1 eV is DD-RSH-CAM's by our DFT code. The step from the perfect cell's highest filled level to the valence-band top is 0.20 eV, by two DD-RSH-CAM runs in our DFT code on r²SCAN+rVV10's structures: the perfect supercell at its one k-point, and the crystal's own cell on a k-mesh. Having only one k-point shifts that level, usually downwards through the exact exchange, and counting the step from it cancels that error. DD-RSH-CAM's share of exact exchange falls from 100% at short range to 14% at long range, which is the inverse of the crystal's electronic permittivity, and is half way between at 0.4 Å. Where a band edge is made of d levels whose shell isn't full, DD-RSH-CAM's gap can be far too wide: by 1 to 3 eV in the monoxides from MnO to NiO (Liu et al., 2020, J. Phys.: Condens. Matter 32, 015502). In our tests it is 0.7 eV too wide in TiO₂, whose shell is empty, and in LiCoO₂, whose cobalt has no moment, it is 6.5 eV where HSE06 gives 4.2.", "As the Fermi level rises through the gap, the defect's charge goes from +1 to 0, then −1. (+1/0) lies 0.05 eV above the valence-band top and 2.01 eV below the conduction-band bottom. (0/−1) lies 1.07 eV above the valence-band top and 0.99 eV below the conduction-band bottom.", "At a charge of +1, it has 3 Se at 2.41 to 2.44 Å, 1 Pd at 2.98 Å and 1 Rb at 3.66 Å, where Rb had 8 Se at 3.56 to 3.71 Å, 6 Pd at 3.77 Å and 3 Rb at 4.02 to 4.17 Å (of which 2 Rb are now 4.91 to 5.19 Å away, 5 Pd are now 4.04 to 6.32 Å away and 5 Se are now 4.51 to 5.60 Å away), and lies 2.6 Å off the site. At a charge of 0, with one unpaired electron and 62% of the atoms' spin on one Pd, it has 3 Se at 2.44 Å, 1 Pd at 2.94 Å and 1 Rb at 3.62 Å, where Rb had 8 Se at 3.56 to 3.71 Å, 6 Pd at 3.77 Å and 3 Rb at 4.02 to 4.17 Å (of which 2 Rb are now 4.97 to 5.30 Å away, 5 Pd are now 4.12 to 6.43 Å away and 5 Se are now 4.64 to 5.57 Å away), and lies 2.7 Å off the site. At a charge of −1, it has 3 Se at 2.43 to 2.47 Å, 1 Pd at 2.95 Å and 1 Rb at 3.61 Å, where Rb had 8 Se at 3.56 to 3.71 Å, 6 Pd at 3.77 Å and 3 Rb at 4.02 to 4.17 Å (of which 2 Rb are now 4.91 to 5.25 Å away, 5 Pd are now 4.09 to 6.39 Å away and 5 Se are now 4.58 to 5.61 Å away), and lies 2.6 Å off the site.", "Where a closed shell's last filled and first empty orbitals lay close in energy and were at least partly localised, our DFT code relaxed it in r²SCAN+rVV10 both without spin and as a triplet. For the charge of +1, where they lay 0.23 eV apart, the triplet puts a hole into the valence band, and so isn't counted as a state of the defect; its total energy is 0.12 eV higher than the closed shell's. With the true, wider gap the defect might hold such a triplet, so the spin at +1 is unsure in r²SCAN+rVV10. Our DFT code then ran DD-RSH-CAM on both spins, each held at its own structure in r²SCAN+rVV10. In DD-RSH-CAM the triplet at +1 puts a carrier into a band. At the closed shell's structure instead, the triplet lies 0.12 eV higher than the closed shell. No state with opposed spins and no net moment was sought.", "Each charge's spin was chosen at a k-point that splits degenerate levels, and in PBEsol unless another came close there or a triplet was run as above, so a higher one may be the true one. At a charge of +1, 0 and −1 it has moved so far that it is really an interstitial beside a vacancy. Only the nearest neighbours are listed, so longer bonds may be left out.", "The level (+1/0) lies so near the valence-band top that the charge +1 may not be stable.", "The remaining notes are on the crystal's structure and ground state.", "At its size, the gap in r²SCAN+rVV10 is typically 20 to 40% too narrow, by our tests, and can be under half the real one."]}, "run_times": {"this_property": ["Our DFT code, r²SCAN DFPT permittivity and Born charges with their ground state (18 atoms, 75 k-points, further k-points of its own for the field's response): 32 s on 16 vCPUs (AMD EPYC).", "Our DFT code, RPA@r²SCAN dielectric matrix at one q-point with its ground state (18 atoms, 3 k-points, 1,969 empty bands, 150 eV screening cutoff): 92 s on 16 vCPUs (AMD EPYC).", "Our DFT code, DD-RSH-CAM single point (18 atoms, 50 k-points): 5.1 min on 32 vCPUs (AMD EPYC).", "Our DFT code, DD-RSH-CAM's screened stand-in single point with band energies (18 atoms, 50 k-points, bands at 4 k-points): 7.4 min on 32 vCPUs (AMD EPYC).", "Our DFT code, r²SCAN single point, 2 runs (18 atoms): 17 s (20 k-points) and 32 s (96 k-points) on 4 vCPUs (AMD EPYC).", "Our DFT code, r²SCAN single point with band energies, 3 runs (18 atoms, 20 k-points): from 12 s (bands at 34 k-points) to 15 s (bands at 43 k-points) on 16 vCPUs (AMD EPYC), summing to 40 s.", "Our DFT code, HSE06 single point with band energies (18 atoms, 50 k-points, bands at 4 k-points): 5.9 min on 32 vCPUs (AMD EPYC).", "Our DFT code, r²SCAN single point with band energies (18 atoms, 75 k-points, bands at 4 k-points): 14 s on 4 vCPUs (AMD EPYC).", "Our DFT code, r²SCAN DFPT Γ-point phonons, permittivity and Born charges with their ground state (18 atoms, 75 k-points, further k-points of its own for the field's response): 2.0 min on 16 vCPUs (AMD EPYC).", "pydefect, finite-size charge corrections, 24 runs: 1 to 3 s each on 4 vCPUs (AMD EPYC), summing to 49 s.", "Our DFT code, r²SCAN+rVV10 relaxation of a supercell's atoms, to compare its spins, 2 runs (54 atoms, 1 k-point): 72 s (2 steps) and 4.2 min (spin-polarised, 3 steps) on 4 vCPUs (Intel Xeon).", "Our DFT code, DD-RSH-CAM single point of a supercell, to compare its spins, 3 runs (54 atoms, 1 k-point): from 6.7 min to 18 min (both of those: spin-polarised) on 4 vCPUs (Intel Xeon), summing to 32 min.", "Our DFT code, DD-RSH-CAM single point of the perfect supercell for the step to the valence-band top (54 atoms, 1 k-point): 76 s on 16 vCPUs (Intel Xeon).", "Our DFT code, DD-RSH-CAM single point with band edges for the step to the valence-band top (18 atoms, 50 k-points): 2.4 min on 16 vCPUs (Intel Xeon).", "Its runs, timed or not, include those on the perfect crystal, and the semilocal search for the defect's structures."]}}